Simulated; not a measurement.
{"formula": "Li2UMo2O10", "space_group": "P-1", "property": "Seebeck coefficient against doping and temperature", "of": {"carriers": "electrons"}, "method": {"name": "Boltzmann equation at a constant relaxation time, on r²SCAN's bands with spin–orbit coupling", "program": "The DFT code and BoltzTraP2 26.3.1", "known_error": "In our only tests with gaps over 1 eV in r²SCAN, on three oxides and TiCoSb, whose gaps reach 2.2 eV, it fell short of all 14 measured coefficients, typically by a third."}, "notes": ["BoltzTraP2 interpolated the bands from 98 k-points that symmetry leaves distinct, and misses further points near the edges by about 1 meV.", "Each mass is that of one parabolic band with as many electrons and the same conductivity or Seebeck coefficient.", "While one sign of carrier conducts, the coefficient depends on how the relaxation time changes with energy, and not on its length. The second set of values has scattering in proportion to the density of states, which in doped crystals missed measurements by more, nearly always falling short, and sometimes had the wrong sign.", "Doping only moves the Fermi level in the static crystal's bands, which is crude at 10²¹ per cm³. Phonon drag and polarons are left out, and whether the crystal can be so doped or so heated isn't calculated.", "The remaining notes are on the crystal's structure and ground state.", "Where empty 5f levels set the gap, that in r²SCAN can be far narrower than a hybrid functional's, and we haven't tested it against measurement.", "With spin–orbit coupling a gap in r²SCAN is usually too narrow, so it needn't be nearer the real one than the gap without."], "caution": "Some of these results are doubtful; see the notes after them.", "values": {"net_doping_per_cm3": [1e+18, 1e+19, 1e+20, 1e+21], "seebeck_coefficient_microvolt_per_K": {"300 K": [-762, -563, -364, -157], "600 K": [-794, -595, -396, -194], "900 K": [-822, -623, -424, -225]}, "seebeck_coefficient_with_scattering_by_density_of_states_microvolt_per_K": {"300 K": [-755, -556, -357, -150], "600 K": [-799, -601, -402, -202], "900 K": [-835, -636, -438, -241]}, "seebeck_coefficient_by_axis_microvolt_per_K": {"best conducting": {"300 K": [-762, -564, -364, -157], "600 K": [-794, -596, -397, -194], "900 K": [-822, -624, -425, -226]}, "second": {"300 K": [-760, -561, -362, -157], "600 K": [-785, -587, -388, -184], "900 K": [-806, -608, -409, -207]}, "third": {"300 K": [-756, -558, -358, -151], "600 K": [-793, -595, -396, -194], "900 K": [-820, -622, -423, -222]}}, "conductivity_over_relaxation_time_1e18_per_ohm_m_s": {"300 K": [0.0005, 0.005, 0.049, 0.42], "600 K": [0.00024, 0.0024, 0.024, 0.21], "900 K": [0.00017, 0.0017, 0.017, 0.15]}, "conductivity_over_relaxation_time_by_axis_1e18_per_ohm_m_s": {"best conducting": {"300 K": [0.0014, 0.014, 0.14, 1.2], "600 K": [0.00068, 0.0068, 0.067, 0.6], "900 K": [0.00047, 0.0047, 0.047, 0.43]}, "second": {"300 K": [7.6e-05, 0.00076, 0.0075, 0.064], "600 K": [3.6e-05, 0.00036, 0.0036, 0.032], "900 K": [2.4e-05, 0.00024, 0.0023, 0.021]}, "third": {"300 K": [3.7e-05, 0.00037, 0.0036, 0.03], "600 K": [1.7e-05, 0.00017, 0.0017, 0.015], "900 K": [1.2e-05, 0.00012, 0.0012, 0.011]}}, "fermi_level_above_the_conduction_band_bottom_eV": {"300 K": [-0.21, -0.15, -0.09, -0.02], "600 K": [-0.44, -0.32, -0.2, -0.08], "900 K": [-0.68, -0.5, -0.32, -0.14]}, "conductivity_mass_in_electron_masses": {"300 K": [56, 56, 57, 66], "600 K": [120, 120, 120, 130], "900 K": [170, 170, 170, 180]}, "seebeck_mass_in_electron_masses": {"300 K": [8.0, 8.0, 7.8, 6.5], "600 K": [5.1, 5.1, 5.1, 4.6], "900 K": [4.2, 4.2, 4.2, 4.0]}, "highest_power_factor_over_relaxation_time_1e10_W_per_m_K2_s": {"300 K": 1.1, "600 K": 0.81, "900 K": 0.78}, "doping_at_that_power_factor_per_cm3": {"300 K": 6e+20, "600 K": 9e+20, "900 K": 1e+21}, "seebeck_coefficient_at_that_power_factor_microvolt_per_K": {"300 K": -207, "600 K": -201, "900 K": -225}, "gap_of_these_bands_eV": 2.51}, "structure": {"cell": {"a": 5.391, "b": 5.814, "c": 8.241, "alpha": 108.1, "beta": 100.44, "gamma": 104.6}, "sites": [["Li", "2i", 0.4768, 0.2148, 0.4263], ["U", "1a", 0, 0, 0], ["Mo", "2i", 0.0813, 0.3459, 0.6949], ["O", "2i", 0.0235, 0.6256, 0.8243], ["O", "2i", 0.2085, 0.2072, 0.8439], ["O", "2i", 0.2215, 0.8724, 0.4555], ["O", "2i", 0.3043, 0.4316, 0.5777], ["O", "2i", 0.31, 0.061, 0.1593]], "relaxed_in": "r²SCAN", "starting_structure": "a measured one from the Crystallography Open Database"}, "ground_state": {"method": "r²SCAN", "program": "dft", "energy_above_hull_meV_per_atom": 0, "magnetic_order": "none"}, "notes_on_the_results": {"notes": ["The electrons are so heavy that they may hop rather than move in bands, which the calculation assumes.", "The bands have a gap of 2.51 eV, against a gap of 2.81 eV without spin–orbit coupling. r²SCAN puts empty f bands too low and filled ones too high, so these results would be unreliable if the narrow f bands of U lay near a band edge, which this calculation doesn't tell.", "Within 0.3 eV of their bottom, the conduction bands have minima at the zone-boundary point k = (0.5, 0, −0.5) (one valley) and at the zone-boundary point k = (0.5, 0, 0) (one valley, 0.18 eV higher). Here k is in the reciprocal axes of the conventional cell. Valleys with a barrier of under 15 meV between them count as one.", "The electrons are so heavy that their band is probably the f band of U, so these values are unreliable.", "The values without an axis are for grains of all orientations side by side. In so low a symmetry the axes are the conductivity's principal ones, which are found anew at each doping and temperature. It can conduct under 5% as well along the second and along the third as it does at best, so the coefficient there is of little use.", "The highest power factor is sought among the dopings of 10¹⁷ to 10²¹ per cm³ that give the coefficient the carriers' own sign, and leave the Fermi level within 0.5 eV of the gap. At 900 K it is still rising at one of those limits."]}, "run_times": {"this_property": ["r²SCAN+SOC single point with band energies, 2 runs (15 atoms, 60 k-points): 21 s (bands at 40 k-points) and 32 s (bands at 98 k-points) on 16 vCPUs (AMD EPYC).", "BoltzTraP2, band interpolation and Boltzmann transport (15 atoms, 13 bands, 98 irreducible k-points): 4 s on 4 vCPUs (AMD EPYC).", "BoltzTraP2, band interpolation and search for valleys (15 atoms, 13 bands, 98 irreducible k-points): 2 s on 4 vCPUs (AMD EPYC).", "Together these used 15 vCPU-minutes."]}}